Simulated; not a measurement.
{"film": "amorphous Ga–Zn oxide (Ga:Zn = 1:1)", "defect": "an added O₂ molecule", "series": "O₂ molecules in amorphous Ga–Zn oxide (Ga:Zn = 1:1), from site to site", "method": "Plane-wave PAW DFT in our DFT code, at the one k-point (¼, ¼, ¼) and at the film's own fixed lattice. r²SCAN found the structures, with the middle of a smooth cutoff at 330 eV in the searches and then at 540 eV. HSE06, DD-PBE0 and HISS are single points at those structures, at 510 eV. DD-PBE0 has 1/ε∞ = 0.306 of exact exchange, by the film's calculated ε∞, and HISS is a double range-separated hybrid. An even number of electrons was relaxed without spin, and then tested for a lower magnetic state in r²SCAN, but not in the hybrids. \"HSE06, relaxed\" is no single point, but has each structure converged again in HSE06. At each charge DFT relaxed starting structures about the site. Where a first round of those gave a form of the wanted sort, with an even number of electrons, a learned potential proposed more. The lowest form of that sort was taken, which needn't be the lowest in the cell. Where hops were searched, it then settled, step by step, into any lower minimum that it reaches with its charge kept, either over less than 0.2 eV or, if that minimum is no hop away, by a way no higher than its lowest hop. The film wasn't annealed about it. The two added O stay bonded: as a molecule at 0, a superoxide at −1 and a peroxide at −2. Unlike other even forms, the molecule was relaxed with spin, as a triplet, and has to keep at least 1.4 of its spin of 2 on its own atoms. Two separate added O may lie lower, and so may the charge −4, as two oxide ions. The first starts lay within about 3.5 Å of the chosen O, and were followed wherever they relaxed to. No dispersion correction was added, which would lower a molecule's energy in the film. Its turning and rattling are treated as harmonic vibrations, which is crude in a wide void. A formation energy has the Fermi level at the same method's conduction edge, counts O from ½O₂ at rest, and has Kumagai and Oba's correction for a charge's images. A level (q/q′) is the Fermi level at which those charges' lowest forms tie. Unless they say otherwise, levels are counted from the same method's conduction edge in the perfect cell, with its atoms at rest, so a positive one is in the band. The valence edge is that cell's highest filled level, and a level under it means that the holes would rather be in the band. Two charges' forms may lie at different places, and what is calculated from both then includes the energy of that move. The edges are from a 2×2×2 mesh through Γ. Electrons that spread over more than a quarter of the atoms are the band's, and give no value. Atoms' charges and spins, lengths and harmonic wavenumbers are r²SCAN's, the last with all but the defect's own atoms held. A free energy adds the ideal gases, those atoms' modes and an O₂'s spin states, less the chosen O's three modes for each O of the film that those atoms include or replace, and no other change in the film's vibrations or edges. To see whether the glass itself had relaxed, each of r²SCAN's forms was undone and relaxed, which can miss a gain. A form one hop away wasn't, and may include one. It's the end of a hop that was recorded, and others may end lower. In, Ga and Zn count as bonded to O, F or N within 2.65, 2.35 and 2.5 Å, and to Cl within 0.35 more. Two anions are bonded within 2.1 Å, or 2.3 with Cl. A metal's count of O leaves out an added O₂. Its bond to O is broken or made if it passes that length by 0.15 Å on both sides. Coordinates are in Å from the middle of the defect's anions, or from the O that has most of a lone hole, as are a form's distances to the chosen site and to other forms. The film's change leaves out any atom that is added or taken out, with its bonds.", "film's_making": "The film is modelled by 8 cubic, periodic and stoichiometric cells of 162 atoms, with no surface and no hydrogen of their own. A learned potential cooled each from a melt, at 10 K/ps from 1,900 to 700 K, at no pressure. r²SCAN relaxed the cells to zero pressure, though a cube keeps a shear stress of about 1 GPa, and aged them: it put a vacancy (neutral, and +2) or a proton at each O, or a hydride beside each metal atom, relaxed, undid that and relaxed again, and kept any form that was over 0.04 eV lower with no O–O or metal–metal bond. A wider search can still find lower ones. A sputtered or ALD film isn't made so, and its structure may differ.", "known_errors": "At 30 sites of ten such defects in three compositions, r²SCAN's search was repeated with up to twice the starts and other random shakes. Of their 55 forms, 51 kept their energy within 0.05 eV. The other four differed by 0.3 to 0.5 eV (20 to 35% of r²SCAN's mean gap), two each way, so a search can miss a lower form. In cells four times as large, relaxed again in r²SCAN at the lower cutoff and with no new search, 55 formation energies moved by 0.13 eV, and 39 levels by 0.12 (root mean squares; both about 9% of that gap). Those of charged added O, of two holes and of two trapped electrons moved by up to 0.5. At the same structures, 16 r²SCAN levels differed in VASP by 0.04 eV, and 47 formation energies by 0.08 (root mean squares; 3 and 6% of that gap). From each method's conduction edge, 27 two-electron levels of added O, and of N, F or Cl in an O's place, lay on average 0.60 eV higher in r²SCAN than in the RPA with G₀W₀'s edge, and 0.42 higher in HSE06 (20 and 14% of G₀W₀'s gap). DD-PBE0's and HISS's differed from the RPA's by 2 and 4% of it (root mean squares).", "lab_check": "No energy or level of this defect in an amorphous film was compared with a measurement, so those and their trends with composition are unchecked. We found no sound measured energy of a peroxide of In, Ga or Zn. In crystals, the enthalpies of making Li₂O₂, SrO₂ and BaO₂ from their metals' oxides and O₂ were compared with measured ones, at 298 K and with r²SCAN's harmonic modes. HSE06's were too high by 0.29 eV for each added O (a root mean square; 49% of their size), which misses our bar of 0.2 eV, DD-PBE0's by 49%, HISS's by 41% and r²SCAN's by 27%. HSE06's changes between metals were off by 17% of the measured changes, within our bar of 50%. HSE06's gap of amorphous InGaZnO₄ is 21% under measured ones, and DD-PBE0's and HISS's are 8 to 9% over.", "cell": {"atoms": "Ga36 Zn36 O90", "side_Å": 12.65, "film's_density_g/cm³": 5.17}, "site": "cell 8, site 145, an O that was chosen beside its cell's widest void", "cell's_gap_eV": {"r²SCAN": 1.34, "HSE06": 2.56, "DD-PBE0": 3.82, "HISS": 3.46, "HSE06, relaxed": 2.6}, "calculated_static_permittivity_in_the_correction": 10.8, "charges": [{"charge": "0", "starting_structures": "28, of which 4 shared their charge with a band, or had another spin on the molecule", "it_is": "a triplet O₂ molecule", "bonds": ["O–O at 1.204 Å"], "its_anions": [{"atom": "O", "its_metals_(and_how_many_O_each_has)": "none", "Bader_charge_e": -0.08, "spin": 0.89}, {"atom": "O", "its_metals_(and_how_many_O_each_has)": "none", "Bader_charge_e": -0.03, "spin": 0.95}], "from_the_chosen_site_Å": 2.22, "film's_change": {"furthest_move": "Zn by 0.72 Å", "move_over_0.5_Å": "1 Zn", "bonds_broken": "1 Zn–O", "bonds_made": "1 Zn–O"}, "its_own_atoms'_wavenumbers_cm⁻¹": [1572, 237, 166, 160, 154, 135], "formation_energy_eV": {"r²SCAN": 0.74, "HSE06": 1.16, "DD-PBE0": 1.11, "HISS": 1.03, "HSE06, relaxed": 1.15}, "to_add_for_a_free_energy_eV": {"against": "0.2 bar of O₂", "100 °C": 0.65, "250 °C": 0.89}}, {"charge": "−1", "starting_structures": "14", "it_is": "a superoxide ion", "bonds": ["O–O at 1.319 Å"], "its_anions": [{"atom": "O", "its_metals_(and_how_many_O_each_has)": "Ga at 2.09 Å (4 O)", "Bader_charge_e": -0.42, "spin": 0.44}, {"atom": "O", "its_metals_(and_how_many_O_each_has)": "Zn at 2.23 Å (4 O)", "Bader_charge_e": -0.38, "spin": 0.47}], "from_the_chosen_site_Å": 2.02, "film's_change": {"furthest_move": "O by 0.59 Å", "move_over_0.5_Å": "1 O", "bonds_made": "1 Ga–O"}, "its_own_atoms'_wavenumbers_cm⁻¹": [1186, 414, 264, 253, 211, 185], "highest_filled_Kohn–Sham_level,_where_it's_over_the_valence_edge_and_lies_at_the_defect,_from_the_conduction_edge_eV": {"r²SCAN": -0.89, "HSE06": -2.18, "DD-PBE0": -3.49, "HSE06, relaxed": -2.03}, "formation_energy_eV": {"r²SCAN": 0.13, "HSE06": 0.31, "DD-PBE0": -0.22, "HISS": -0.12, "HSE06, relaxed": 0.28}, "of_which_the_images'_correction_in_r²SCAN_eV": 0.12, "to_add_for_a_free_energy_eV": {"against": "0.2 bar of O₂", "100 °C": 0.71}}, {"charge": "−2", "starting_structures": "40", "it_is": "a peroxide ion", "bonds": ["O–O at 1.479 Å"], "its_anions": [{"atom": "O", "its_metals_(and_how_many_O_each_has)": "Ga at 1.95 Å (4 O), Zn at 2.24 Å (4 O)", "Bader_charge_e": -0.71}, {"atom": "O", "its_metals_(and_how_many_O_each_has)": "Ga at 1.98 Å (4 O), Zn at 2.13 Å (4 O)", "Bader_charge_e": -0.71}], "from_the_chosen_site_Å": 1.63, "film's_change": {"furthest_move": "O by 0.97 Å", "move_over_0.5_Å": "2 O", "bonds_made": "2 Ga–O"}, "atoms_within_3.5_Å_xyz": "O 0.69 -0.26 0.07; O -0.69 0.26 -0.07; Ga 1.28 -0.59 1.90; Ga -0.76 2.20 -0.43; Zn -1.71 0.54 1.77; Zn 2.16 1.43 -0.04; O 0.86 1.92 -1.52; O -0.54 -0.82 2.51; O 1.86 1.31 1.96; O -1.15 2.44 1.42; Ga 0.92 0.76 -2.93; O 2.73 -1.52 0.97; O -1.90 -2.58 -0.88; O -0.15 -0.71 -3.24; O -2.39 1.96 -1.31; Ga 2.08 -2.81 -0.21", "its_own_atoms'_wavenumbers_cm⁻¹": [874, 498, 441, 323, 306, 272], "highest_filled_Kohn–Sham_level,_where_it's_over_the_valence_edge_and_lies_at_the_defect,_from_the_conduction_edge_eV": {"r²SCAN": -0.6, "HSE06": -1.8, "DD-PBE0": -3.07, "HISS": -2.77, "HSE06, relaxed": -1.69}, "formation_energy_eV": {"r²SCAN": -0.36, "HSE06": -0.38, "DD-PBE0": -1.4, "HISS": -1.1, "HSE06, relaxed": -0.43}, "of_which_the_images'_correction_in_r²SCAN_eV": 0.52, "to_add_for_a_free_energy_eV": {"against": "0.2 bar of O₂", "100 °C": 0.78}}], "between_the_charges'_forms_in_r²SCAN_Å": {"0 and −1": 0.6, "0 and −2": 1.0, "−1 and −2": 0.5}, "levels_from_the_conduction_edge_eV": {"(0/−2)": {"r²SCAN": -0.55, "HSE06": -0.77, "DD-PBE0": -1.25, "HISS": -1.07, "HSE06, relaxed": -0.79}, "(0/−1)": {"r²SCAN": -0.6, "HSE06": -0.85, "DD-PBE0": -1.33, "HISS": -1.15, "HSE06, relaxed": -0.87}, "(−1/−2)": {"r²SCAN": -0.5, "HSE06": -0.69, "DD-PBE0": -1.18, "HISS": -0.98, "HSE06, relaxed": -0.71}}, "correlation_energy_U,_the_second_electron's_level_less_the_first's_eV": {"r²SCAN": 0.11, "HSE06": 0.17, "DD-PBE0": 0.15, "HISS": 0.16, "HSE06, relaxed": 0.16}, "stablest_of_these_charges_at_the_conduction_edge,_before_any_hop": {"r²SCAN": "−2", "HSE06": "−2", "DD-PBE0": "−2", "HISS": "−2", "HSE06, relaxed": "−2"}, "those_methods_agree_on_it": true, "note_on_the_runs": "A run of rough relaxations has up to four, with the time of all and the steps of the longest.", "run_times": ["rough r²SCAN relaxations of a search, in our DFT code, 7 runs (164 atoms): 842 to 2,342 s each on 8 vCPUs (Intel Xeon).", "rough r²SCAN relaxations of a search, in our DFT code, 28 runs (162 to 164 atoms): 56 to 1,548 s each on 4 vCPUs (AMD EPYC, Intel Xeon).", "relaxations with a learned potential, and not DFT, 2 runs (164 atoms): 5 to 7 s each on one shared H100.", "r²SCAN relaxation and single point, in our DFT code (164 atoms): 1,395 s on 16 vCPUs (Intel Xeon).", "single points in HSE06, DD-PBE0, HISS, with the search for lower states, in our DFT code, 4 runs (162 to 164 atoms): 39 to 163 s each on one H100.", "HSE06 relaxation and single point, in our DFT code, 4 runs (162 to 164 atoms): 25 to 58 s each on one H100.", "r²SCAN force constants by finite differences, in our DFT code, 4 runs (162 to 164 atoms): 233 to 1,368 s each on 8 vCPUs (AMD EPYC, Intel Xeon).", "r²SCAN relaxation and single point, in our DFT code, 4 runs (162 to 164 atoms): 194 to 1,283 s each on 8 vCPUs (AMD EPYC, Intel Xeon).", "the molecule O₂ in each method, in our DFT code (2 atoms): 79 s on one H200.", "single points in r²SCAN, HSE06, DD-PBE0, HISS, with the search for lower states, in our DFT code (162 atoms): 129 s on one H100.", "single points in HSE06, with the search for lower states, in our DFT code (162 atoms): 43 s on one H100."]}